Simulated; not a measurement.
{"material": "amorphous SiO₂/largely crystalline HfO₂ with an oxide layer of 75% Lu and 25% W", "family": "dipole layers between amorphous silica and largely crystalline hafnia", "design": {"dopant": "W", "codopant": "Lu", "share": 75}, "added_cations_1e14_per_cm2": {"Lu": 5.44, "W": 1.81}, "method": "Learned potentials made this structure. NEP89 quenched the two films, and PET-MAD relaxed them, and then, with every mass set to 25 u, melted the middle of the stack at 5000 K, held it at 3200 K for 4.5 ps, cooled it to 1400 K in 9 ps and then to 100 K, and relaxed it. r²SCAN at 500 eV (PAW, Γ point, dipole correction) then relaxed it for up to 12 steps, towards 0.12 eV/Å. Atoms tagged 0 stayed where the potentials put them, and those tagged 2 moved as one body. The undoped stacks' and crystalline oxides' values were calculated beforehand in the DFT code, with the same PAW files. A threshold shift is the vacuum step of a blank, which is the same stack with a layer of HfO₂, less this stack's.", "check_against_measurements": "This method missed its check: for six elements, differences between mean shifts were 0.32 V off, where 0.25 was allowed and predicting no change gives 0.44. That supports a large change's direction, and not its size. The other quantities are unchecked. No measured shift was compared for Lu. No measured shift was compared for W.", "limits": "There is no silicon channel, gate metal or fixed charge, and the layer was put at the interface by hand. The potentials have no explicit long-range electrostatics. PET-MAD's energies favour large dipoles more than r²SCAN's do, so it probably exaggerates differences between layers. The slab's free faces can set its gap. The melt's height is fixed by an assumed volume for each oxide, which the added thickness mostly repeats.", "note": "This is one small glass. Its step scatters from glass to glass by 0.6 to 1.2 V, depending on the layer, so only the mean of many is a prediction. A state's shares are as the DFT code divides it among the atoms, and another division would give other shares.", "zero_of_the_shifts": "The blank only adds HfO₂ to HfO₂, which should shift nothing, yet its vacuum step lies 0.26 ± 0.05 V from that of the stack with no layer, for an unknown cause. So the zero of these shifts is unsure by about that much, and those from the blank were mostly more negative than the measured ones. This layer's mean shift is negative from the blank and positive from the stack with no layer, so the calculation doesn't show which way it moves a threshold.", "threshold_shift_of_all_cells_V": {"mean": -0.104, "standard_error": 0.07, "cells": 127, "mean_from_the_stack_with_no_layer": 0.164}, "r2SCAN": {"vacuum_step_hafnia_less_silica_eV": -1.404, "slab_gap_eV": 2.877, "highest_filled_state_shares": {"Si": 0.0, "O": 0.93, "Hf": 0.03, "Lu": 0.04, "W": 0.0}, "lowest_empty_state_shares": {"Si": 0.02, "O": 0.4, "Hf": 0.03, "Lu": 0.0, "W": 0.55}, "threshold_shift_V": -0.136, "largest_force_left_eV_per_angstrom": 0.113, "dopants": {"Lu": {"effective_coordination_number": 5.18, "oxygen_bond_angstrom": 2.198, "share_of_its_oxygens_on_Si": 0.32, "share_of_its_oxygens_on_Hf": 0.59}, "W": {"effective_coordination_number": 4.4, "oxygen_bond_angstrom": 1.83, "share_of_its_oxygens_on_Si": 0.3, "share_of_its_oxygens_on_Hf": 0.4}}, "Si_O_Si_bridges": 42, "oxygens_on_one_Si": 12, "O_O_bonds": 0}, "structure_from_the_learned_potentials": {"cell_angstrom": [10.5, 10.5, 30.0], "elements": "Si O Si O O O O Si Si Si O Si Si O O O O O Si O O O Si Si O O Si O O Si Si O Si O O O O O Si O O Si O O O O O Si Si O O O O Si Si O O O O O O Si Si O O O O Si O Si O O O Hf Hf O Hf Hf O Hf Hf O O O O O O O O O Hf Hf Hf O O O O O O O Hf Hf Hf Hf O O O O Hf O O O Hf O O Hf O O O O O Hf O O O O O Hf O O O O Hf O Hf Hf Hf Hf O O O O O Hf O O Lu O O O O Lu O W O O O O O O O Lu Lu W Lu Lu O", "tags": "11111001000011011001110101010110000100111000010100101100000111001011101122211121121121111122211112121112121211111212221211212212111211111211122111111111111111111111111", "positions_angstrom": [[6.369, 6.901, 9.792], [10.421, 0.095, 12.808], [2.282, 6.049, 12.185], [2.613, 3.223, 11.469], [7.216, 0.302, 10.039], [4.228, 0.771, 6.201], [3.615, 0.023, 8.555], [10.211, 6.584, 10.333], [8.544, 1.323, 6.317], [1.654, 8.799, 6.821], [7.317, 7.693, 6.298], [6.32, 3.353, 6.353], [7.964, 5.534, 11.837], [7.102, 3.016, 10.248], [10.498, 6.438, 8.742], [6.599, 5.968, 11.091], [8.38, 6.477, 13.087], [3.289, 8.769, 6.652], [4.272, 9.977, 7.17], [6.742, 8.367, 10.275], [0.188, 2.457, 11.369], [5.591, 6.644, 13.866], [1.027, 1.058, 6.032], [5.729, 2.972, 9.378], [3.034, 5.487, 8.218], [4.751, 1.938, 10.188], [7.544, 6.204, 6.941], [9.696, 8.009, 10.817], [8.376, 9.32, 8.181], [4.782, 1.25, 11.658], [7.35, 2.696, 11.813], [3.107, 3.1, 7.327], [0.102, 6.146, 7.162], [7.594, 2.522, 5.768], [7.888, 10.376, 5.901], [8.464, 1.603, 12.195], [9.104, 5.886, 6.634], [1.35, 9.315, 8.363], [1.522, 2.616, 10.465], [9.733, 0.312, 10.187], [0.994, 6.187, 11.245], [2.081, 4.222, 7.862], [1.308, 1.248, 7.638], [0.946, 4.78, 6.855], [2.177, 1.953, 5.254], [9.108, 5.44, 10.702], [8.712, 1.345, 7.961], [6.64, 9.705, 11.117], [7.343, 9.203, 6.901], [6.665, 4.953, 6.36], [2.58, 7.238, 13.215], [1.139, 9.95, 5.774], [5.126, 10.18, 11.495], [3.966, 5.626, 9.554], [8.544, 0.18, 9.085], [5.803, 9.532, 7.293], [6.145, 2.661, 7.831], [0.892, 7.412, 6.513], [7.179, 6.339, 8.52], [7.78, 4.072, 12.486], [1.387, 3.605, 9.208], [9.894, 1.064, 11.641], [2.012, 0.276, 8.749], [4.918, 3.121, 5.516], [3.428, 5.727, 11.076], [10.025, 1.533, 5.672], [1.896, 1.058, 10.137], [8.162, 3.136, 15.693], [4.974, 4.373, 9.447], [3.613, 2.255, 6.027], [4.821, 6.973, 9.342], [7.431, 9.597, 12.538], [2.102, 9.673, 22.897], [9.108, 8.001, 24.027], [0.368, 5.565, 22.419], [9.008, 4.835, 18.785], [9.156, 2.647, 21.847], [5.372, 3.208, 16.038], [9.117, 4.575, 22.925], [4.285, 5.595, 18.326], [5.55, 7.918, 20.257], [7.358, 6.756, 24.155], [1.583, 9.567, 19.674], [6.11, 2.056, 19.766], [5.606, 1.609, 23.602], [3.744, 8.766, 20.727], [7.43, 1.152, 21.684], [8.929, 9.58, 15.04], [3.837, 7.57, 15.772], [0.361, 6.448, 16.281], [3.849, 0.274, 23.434], [7.35, 0.273, 23.446], [5.605, 8.01, 24.021], [6.232, 8.911, 15.655], [3.848, 3.623, 21.383], [5.382, 5.461, 16.417], [2.024, 1.792, 19.812], [3.86, 9.196, 24.737], [1.446, 9.4, 15.366], [9.108, 1.605, 23.618], [0.143, 0.704, 19.431], [1.771, 7.576, 15.06], [3.404, 0.106, 19.82], [3.868, 5.568, 22.417], [3.873, 6.216, 20.405], [2.107, 1.609, 23.599], [7.331, 6.454, 20.515], [2.097, 7.102, 22.221], [7.321, 0.331, 19.713], [3.911, 1.109, 21.561], [7.328, 3.047, 17.151], [0.056, 7.297, 13.99], [2.092, 2.688, 21.803], [5.618, 4.582, 22.914], [9.293, 7.517, 18.332], [0.347, 0.271, 23.444], [5.598, 7.102, 22.215], [3.858, 6.754, 24.158], [7.23, 8.968, 20.635], [0.354, 9.191, 24.746], [5.791, 4.695, 19.12], [9.268, 6.044, 14.936], [7.347, 9.194, 24.746], [1.143, 4.085, 18.189], [2.117, 4.579, 22.916], [0.358, 6.75, 24.164], [7.425, 3.715, 21.292], [7.373, 5.566, 22.417], [0.372, 3.699, 21.368], [3.563, 1.398, 12.721], [3.486, 0.6, 17.888], [5.607, 9.674, 22.885], [7.482, 3.689, 19.102], [9.294, 9.813, 19.739], [0.216, 5.746, 18.249], [8.87, 7.772, 20.252], [5.612, 2.653, 21.731], [2.104, 8.005, 24.026], [1.497, 2.208, 14.425], [7.345, 10.324, 17.738], [0.276, 1.153, 21.598], [9.111, 7.098, 22.219], [9.102, 9.669, 22.9], [2.172, 7.6, 20.167], [2.06, 4.761, 13.264], [6.891, 3.648, 14.828], [7.182, 0.273, 14.43], [9.389, 4.17, 15.58], [2.272, 6.638, 18.427], [0.324, 6.555, 20.383], [4.055, 3.403, 14.446], [8.286, 8.659, 16.838], [7.686, 6.824, 15.838], [2.689, 2.99, 13.386], [8.648, 1.67, 15.212], [5.365, 9.995, 19.385], [3.896, 3.689, 17.383], [8.932, 1.984, 19.732], [6.041, 1.955, 12.483], [0.439, 1.037, 17.461], [5.591, 1.218, 15.754], [5.24, 10.135, 17.186], [2.186, 2.416, 17.714], [5.583, 7.067, 15.496], [9.419, 8.604, 12.768], [0.106, 0.509, 15.231], [5.259, 7.431, 18.31]]}, "structure_after_r2SCAN": {"cell_angstrom": [10.5, 10.5, 30.0], "elements": "Si O Si O O O O Si Si Si O Si Si O O O O O Si O O O Si Si O O Si O O Si Si O Si O O O O O Si O O Si O O O O O Si Si O O O O Si Si O O O O O O Si Si O O O O Si O Si O O O Hf Hf O Hf Hf O Hf Hf O O O O O O O O O Hf Hf Hf O O O O O O O Hf Hf Hf Hf O O O O Hf O O O Hf O O Hf O O O O O Hf O O O O O Hf O O O O Hf O Hf Hf Hf Hf O O O O O Hf O O Lu O O O O Lu O W O O O O O O O Lu Lu W Lu Lu O", "tags": "11111001000011011001110101010110000100111000010100101100000111001011101122211121121121111122211112121112121211111212221211212212111211111211122111111111111111111111111", "positions_angstrom": [[6.35, 6.914, 9.766], [10.521, 0.189, 12.739], [2.294, 6.093, 12.132], [2.631, 3.255, 11.452], [7.201, 0.323, 10.003], [4.228, 0.771, 6.201], [3.615, 0.023, 8.555], [10.221, 6.616, 10.313], [8.544, 1.323, 6.317], [1.654, 8.799, 6.821], [7.317, 7.693, 6.298], [6.32, 3.353, 6.353], [7.963, 5.577, 11.768], [7.112, 3.023, 10.21], [10.498, 6.438, 8.742], [6.571, 5.981, 11.064], [8.429, 6.546, 12.974], [3.289, 8.769, 6.652], [4.272, 9.977, 7.17], [6.726, 8.383, 10.23], [0.183, 2.534, 11.33], [5.664, 6.81, 13.613], [1.027, 1.058, 6.032], [5.729, 2.987, 9.365], [3.034, 5.487, 8.218], [4.749, 1.963, 10.181], [7.544, 6.204, 6.941], [9.756, 8.069, 10.754], [8.376, 9.32, 8.181], [4.794, 1.272, 11.646], [7.376, 2.728, 11.768], [3.107, 3.1, 7.327], [0.102, 6.146, 7.162], [7.594, 2.522, 5.768], [7.888, 10.376, 5.901], [8.479, 1.62, 12.166], [9.104, 5.886, 6.634], [1.35, 9.315, 8.363], [1.54, 2.642, 10.456], [9.736, 0.338, 10.172], [0.982, 6.17, 11.225], [2.081, 4.222, 7.862], [1.308, 1.248, 7.638], [0.946, 4.78, 6.855], [2.177, 1.953, 5.254], [9.084, 5.499, 10.622], [8.712, 1.345, 7.961], [6.625, 9.72, 11.068], [7.343, 9.203, 6.901], [6.665, 4.953, 6.36], [2.634, 7.308, 13.107], [1.139, 9.95, 5.774], [5.123, 10.2, 11.48], [3.976, 5.641, 9.528], [8.544, 0.18, 9.085], [5.803, 9.532, 7.293], [6.145, 2.661, 7.831], [0.892, 7.412, 6.513], [7.179, 6.339, 8.52], [7.847, 4.103, 12.397], [1.386, 3.612, 9.196], [9.92, 1.13, 11.591], [2.012, 0.276, 8.749], [4.918, 3.121, 5.516], [3.435, 5.738, 11.04], [10.025, 1.533, 5.672], [1.891, 1.076, 10.133], [8.286, 3.232, 15.506], [4.991, 4.396, 9.423], [3.613, 2.255, 6.027], [4.811, 6.995, 9.299], [7.463, 9.625, 12.449], [2.218, 9.863, 22.576], [9.224, 8.192, 23.707], [0.484, 5.755, 22.098], [9.156, 4.95, 18.488], [9.268, 2.831, 21.532], [5.508, 3.319, 15.853], [9.233, 4.765, 22.604], [4.356, 5.76, 18.006], [5.646, 8.111, 19.937], [7.474, 6.946, 23.834], [1.654, 9.752, 19.403], [6.208, 2.26, 19.467], [5.722, 1.799, 23.281], [3.841, 8.957, 20.416], [7.526, 1.326, 21.365], [9.03, 9.671, 14.861], [3.931, 7.713, 15.571], [0.473, 6.49, 16.084], [3.965, 0.464, 23.114], [7.466, 0.463, 23.125], [5.721, 8.2, 23.7], [6.327, 9.035, 15.376], [3.961, 3.822, 21.069], [5.477, 5.588, 16.145], [2.126, 1.971, 19.495], [3.976, 9.386, 24.417], [1.514, 9.484, 15.254], [9.224, 1.795, 23.297], [0.231, 0.884, 19.154], [1.849, 7.665, 14.948], [3.476, 0.301, 19.519], [3.984, 5.758, 22.097], [3.983, 6.413, 20.081], [2.223, 1.799, 23.279], [7.464, 6.622, 20.193], [2.213, 7.293, 21.9], [7.406, 0.523, 19.385], [4.013, 1.308, 21.25], [7.442, 3.148, 16.952], [0.125, 7.388, 13.86], [2.211, 2.88, 21.476], [5.734, 4.772, 22.594], [9.423, 7.647, 18.071], [0.463, 0.461, 23.124], [5.714, 7.292, 21.894], [3.974, 6.944, 23.837], [7.328, 9.152, 20.31], [0.47, 9.381, 24.425], [5.884, 4.911, 18.81], [9.349, 6.122, 14.786], [7.463, 9.384, 24.425], [1.391, 4.272, 18.028], [2.233, 4.769, 22.595], [0.474, 6.941, 23.843], [7.533, 3.901, 21.002], [7.489, 5.756, 22.096], [0.482, 3.882, 21.063], [3.588, 1.448, 12.719], [3.541, 0.747, 17.582], [5.723, 9.864, 22.565], [7.567, 3.91, 18.85], [9.37, 9.992, 19.381], [0.35, 5.867, 18.041], [8.977, 7.974, 19.961], [5.715, 2.837, 21.424], [2.22, 8.195, 23.705], [1.724, 2.34, 14.606], [7.385, 10.481, 17.427], [0.384, 1.334, 21.287], [9.227, 7.288, 21.899], [9.218, 9.859, 22.579], [2.278, 7.804, 19.855], [2.088, 4.82, 13.238], [7.021, 3.772, 14.654], [7.259, 0.401, 14.262], [9.525, 4.249, 15.406], [2.399, 6.884, 18.097], [0.455, 6.717, 20.091], [4.25, 3.583, 14.199], [8.347, 8.778, 16.628], [7.757, 6.927, 15.656], [2.782, 3.081, 13.364], [8.755, 1.768, 15.031], [5.445, 10.196, 19.108], [3.992, 3.842, 17.112], [9.031, 2.169, 19.451], [6.08, 1.966, 12.449], [0.492, 1.214, 17.196], [5.652, 1.334, 15.532], [5.265, 10.197, 16.914], [2.257, 2.57, 17.321], [5.671, 7.205, 15.252], [9.469, 8.695, 12.695], [0.209, 0.606, 15.057], [5.391, 7.636, 17.98]]}, "run_times": ["melt and quench of 2 cells with the learned potential PET-MAD, 64 runs (167 atoms): 3,317 to 6,830 s each on 4 vCPUs (AMD EPYC).", "r²SCAN relaxation, 128 runs (167 atoms): 148 to 882 s each on 16 vCPUs (AMD EPYC, Intel Xeon).", "HSE06 single point, 4 runs (167 atoms): 535 to 853 s each on 16 vCPUs (AMD EPYC, Intel Xeon)."]}